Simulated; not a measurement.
{"step": "TaCp(CO)4* → TaCp(CO)3* + CO*", "abbreviations": {"Cp": "cyclopentadienyl, C5H5"}, "face": "TaSi₂(10-12)", "about": "Part of a network of reactions for the thermal atomic layer deposition of TaSi2 on itself. The slab was cut from the crystal at rev-vdW-DF2's lattice (a = 4.800, c = 6.586 Å), and is 7.6 Å thick, with its lowest 52% of atoms held and Si outermost. In rev-vdW-DF2 it had the lowest surface energy of 24 endings of 6 low-index faces that aren't polar, each in its smallest cell, at chemical potentials midway between those of the film's equilibria with its two neighbouring solids. In rev-vdW-DF2's tests of this slab with Cl, CO and an adatom, a finer k-mesh than the energies' moved an energy of adsorption by up to 0.009 eV (0.6%), a wider cell (where the site was the same) by 0.01 eV (0.7%), and more held layers by 0.06 eV (3.8%), where the percentages are of those energies' mean size.", "method": "Plane-wave PAW DFT in our DFT code. rev-vdW-DF2 made the structures and vibrations, from starts that learned potentials proposed, and r²SCAN+rVV10, optB88-vdW and RPBE are single points on those structures. optB88-vdW is close kin to rev-vdW-DF2, so their agreement shows little, and RPBE has no dispersion, so it binds large fragments too weakly. A star marks what is adsorbed. Each fragment is alone in its cell on a clean face, where a film that grows is crowded and rough. Energies are electronic, with no zero-point energy unless they say so. The slab is Ta36Si80, with its lowest 60 atoms held, in a cell of 2.04 nm² by 25 Å, with a dipole correction. Its k-mesh is 2×2 shifted for structures and 2×2 shifted for energies, which are extrapolated from a Gaussian smearing of 0.2 eV. Each energy had a search for lower electronic states. rev-vdW-DF2's also tested for a magnet, and the other methods have spin only where it found one. Wavenumbers are with the slab held still, so by the reduced mass the stretch of a bond to one of its atoms is too low, by up to about half where that atom is much the lighter. Reactants and products are each at their lowest found, and apart, from runs that aren't among those timed here. For a metal complex that any cycle doses, a whole silane, H2, O2, O3 and N2O, that is only among the forms in which it lands from the gas. Free molecules and solids were relaxed in rev-vdW-DF2 too, in cells and meshes of their own, and each method has one cutoff for them and the slab. Atoms count as bonded within 1.22 times the sum of their covalent radii plus 0.1 Å, and hollows of different stacking aren't told apart.", "search": "The learned potential PET-MAD began 18 scans and 40 guesses with the bonds half made, and refined the lowest, which it also tried at 24 other places. Another learned potential climbed from 32 copies of the lowest tops. DFT tried 3 of the lowest paths, and a lower one may exist. Moves between sites and conformers are taken to be faster than the step. One calculator jumped between all these structures, which is the likely cause of any warning on its trajectory's energy.", "known_errors": ["Against 15 barriers of small molecules on Ru, Rh, Ir and NiAl, derived from measurements (three are those of functionals that match molecular beams, one of them RPBE), the mean absolute error was 0.41 eV (46% of the mean size) in rev-vdW-DF2, 0.50 (55%) in r²SCAN+rVV10, 0.35 (39%) in optB88-vdW and 0.16 (18%) in RPBE. On average rev-vdW-DF2 put the 7 from the gas 0.56 eV (77%) too low, the 5 splittings on the surface 0.29 eV (31%) too low and the 3 recombinations 0.28 eV (22%) too high. In rev-vdW-DF2, 29 differences between them of over 0.2 eV (0.87 on average) were 58% off, and 86% had the right sign. So rev-vdW-DF2 missed our pass mark (0.2 eV and 25%, with differences under 50% off and 85% right in sign). RPBE met it. Trends between faces are barely tested. No measured case had a halogen, a precursor or a large ligand, or was on Mo or a silicide.", "In all 26 whole reactions that were checked against tabulated enthalpies (of metal halides, carbonyls and RuO₄), all four methods put the way from the gaseous precursor to the film too far uphill, by a mean 1.6 to 1.9 eV a molecule (47% to 57% of the mean size). Their spread doesn't show this error, and how it's shared among the steps is unknown.", "A random 162 steps were searched again on PET-MAD alone, about three times as hard and from another seed. In rev-vdW-DF2 its top was over 0.1 eV lower (about 14% of a typical barrier) in 24, and that much higher in 11. Only 10 of the lower ones were converged saddles that lead to the products, and those were at most 0.5 eV lower.", "As a test of the program alone, VASP made r²SCAN+rVV10 single points on the same structures for 1099 steps of smaller fragments without spin. Its barriers differed from our DFT code's by a mean 0.004 eV (0.6% of their mean size), and by at most 0.03."], "outcome": "On the lowest proposed path DFT found no saddle, and its products relaxed straight back to the reactants. The path may rise further, so the barrier is a lower bound for it. The top is no stationary point: DFT relaxed it with its reacting coordinates held where PET-MAD's path was highest, and with springs on any other bond within the adsorbate that was about to part.", "top_above_the_reactants_eV": {"rev-vdW-DF2": 0.21, "r²SCAN+rVV10": 0.1, "optB88-vdW": 0.28, "RPBE": 0.32, "range": "0.22 eV, 97% of their mean size (0.18 eV without RPBE)"}, "top_above_the_free_molecule_eV": {"rev-vdW-DF2": -0.97, "r²SCAN+rVV10": -1.29, "optB88-vdW": -0.92, "RPBE": 1.46, "range": "2.75 eV, 237% of their mean size (0.37 eV without RPBE)", "signs": "differ, but only by RPBE's"}, "reaction_energy_eV": {"rev-vdW-DF2": -1.7, "r²SCAN+rVV10": -1.75, "optB88-vdW": -1.63, "RPBE": -1.93, "range": "0.30 eV, 17% of their mean size (0.12 eV without RPBE)", "signs": "agree"}, "rates": {"about": "By transition-state theory, at kT/h over the highest in free energy of the top and the two sides, with no tunnelling, diffusion or count of equivalent paths. Where two fragments meet, a constant is per site, and is to be multiplied by both coverages. The adsorbate's atoms vibrate harmonically on a rigid slab, with imaginary modes and those under 50 cm⁻¹ raised to that, which understates the entropy of what is loosely bound.", "°C": [200, 300, 400], "forward": {"rev-vdW-DF2_zero_point_change_to_the_top_eV": 0.0, "rev-vdW-DF2_prefactor_over_the_top_at_300_°C_per_s": "6.1e+11", "log10_rate_constant_per_s": {"rev-vdW-DF2": [9.6, 10.0, 10.2], "r²SCAN+rVV10": [10.8, 10.9, 11.0], "optB88-vdW": [8.8, 9.3, 9.7], "RPBE": [8.5, 9.0, 9.4], "range": [2.3, 1.9, 1.6], "range_without_RPBE": [2.0, 1.6, 1.3]}}, "backward": {"rev-vdW-DF2_zero_point_change_to_the_top_eV": -0.03, "rev-vdW-DF2_prefactor_over_the_top_at_300_°C_per_s": "1.6e+11", "log10_rate_constant_per_s": {"rev-vdW-DF2": [-8.9, -5.4, -2.9], "r²SCAN+rVV10": [-8.2, -4.8, -2.5], "optB88-vdW": [-8.8, -5.3, -2.9], "RPBE": [-12.4, -8.3, -5.4], "range": [4.2, 3.5, 2.9], "range_without_RPBE": [0.7, 0.6, 0.4]}}, "from_the_gas": {"about": "Of an ideal gas that is trapped at every collision, and then either leaves or takes this step, on 15 sites a nm².", "collisions_per_site_and_s_at_10_Pa": [4300.0, 3900.0, 3600.0], "log10_chance_per_collision": {"rev-vdW-DF2": [0.0, -0.2, -0.9], "r²SCAN+rVV10": [0.0, 0.0, 0.0], "optB88-vdW": [0.0, -0.4, -1.3], "RPBE": [-23.9, -21.1, -19.2], "range": [23.9, 21.1, 19.2], "range_without_RPBE": [0.0, 0.4, 1.3]}}}, "in_rev-vdW-DF2": {"apart": {"TaCp(CO)4*": "Ta to 2 Si and 1 Ta; C to 1 Si; C to 1 Si and 2 Ta; O to 1 Ta", "TaCp(CO)3*": "Ta to 3 Si and 1 Ta; C to 1 Si and 2 Ta; O to 1 Ta", "CO*": "C to 1 Ta"}, "along_the_path": {"before": {"eV_against_the_top_on_the_structures_mesh": -0.28, "parting_Ta1–C14_Å": 2.29, "bonded": "Ta to 1 Si and 2 Ta; C to 1 Si and 1 Ta; O to 1 Si (×2); C to 2 Si and 1 Ta"}, "top": {"eV_against_the_top_on_the_structures_mesh": 0.0, "parting_Ta1–C14_Å": 2.81, "bonded": "Ta to 1 Si and 2 Ta; C to 1 Si and 1 Ta; O to 1 Si (×2); C to 2 Si and 1 Ta"}}, "at_the_top": {"bonds_to_the_slab_Å": {"Ta1–Si(s)": [2.59], "Ta1–Ta(s)": [3.32, 3.56], "C14–Ta(s)": [2.02], "C14–Si(s)": [2.09], "O15–Si(s)": [1.79], "C16–Si(s)": [1.92, 2.31], "C16–Ta(s)": [2.24], "O17–Si(s)": [1.7]}, "own_bonds_Å": {"Ta1–C2": 2.43, "Ta1–C4": 2.48, "C2–C4": 1.43, "Ta1–C6": 2.5, "C4–C6": 1.42, "Ta1–C8": 2.49, "C6–C8": 1.42, "Ta1–C10": 2.43, "C2–C10": 1.43, "C8–C10": 1.42, "Ta1–C12": 2.06, "C12–O13": 1.16, "C14–O15": 1.32, "Ta1–C16": 2.34, "C16–O17": 1.45, "Ta1–C18": 2.07, "C18–O19": 1.15}, "bader_charge_e": -2.76, "bader_charges_e": {"Ta1": 1.72, "C2": -0.14, "C4": -0.12, "C6": -0.14, "C8": -0.13, "C10": -0.13, "C12": 0.75, "O13": -1.13, "C14": -0.13, "O15": -1.28, "C16": -0.88, "O17": -1.27, "C18": 0.84, "O19": -1.1}, "work_function_eV": {"clean": 4.95, "with_it": 4.55}, "d_band_centre_of_the_bonded_atoms_when_clean_eV": 0.59, "largest_move_of_a_slab_atom_Å": 0.38, "wavenumbers_cm-1": "23i 63 65 76 78 87 101 103 131 151 156 216 266 278 291 300 324 372 394 402 411 436 439 458 473 494 526 587 590 592 608 816 819 823 825 832 835 899 912 998 1007 1050 1055 1118 1208 1245 1352 1361 1415 1423 1922 1979 3118 3134 3144 3152 3162", "structure_Å": "Ta1 0.00 0.00 1.62; C2 -0.46 -0.70 3.89; H3 0.33 -0.63 4.65; C4 -0.75 -1.84 3.09; H5 -0.23 -2.79 3.11; C6 -1.87 -1.53 2.28; H7 -2.38 -2.20 1.59; C8 -2.28 -0.20 2.59; H9 -3.14 0.31 2.17; C10 -1.41 0.32 3.57; H11 -1.48 1.30 4.03; C12 1.65 -1.09 2.17; O13 2.50 -1.74 2.62; C14 2.57 0.61 0.64; O15 3.18 1.60 1.24; C16 -0.50 1.93 0.40; O17 -1.61 2.35 1.23; C18 0.81 1.71 2.45; O19 1.20 2.66 2.98; Ta(s) -0.81 0.79 -1.51; Ta(s) 2.25 -0.35 -1.11; Si(s) -0.13 -1.61 -0.41; Si(s) 3.26 2.28 -0.41; Si(s) 0.21 3.40 -0.61; Si(s) -2.78 2.04 0.04"}}, "notes": ["Whatever has over nine atoms other than H is in a wider cell than the rest. Each energy is taken against its own cell's clean slab.", "In RPBE the reactant lies above the free molecule at this structure, so that method's rates here mean little."], "notes_on_the_results": {"doubts": ["TaCp(CO)4* moves an atom of the slab by 1.08 Å, so it doesn't simply lie on the face as that was cut.", "TaCp(CO)3* moves an atom of the slab by 1.25 Å, so it doesn't simply lie on the face as that was cut."]}, "run_times": ["a search for a fragment's poses with the learned potential PET-MAD (135 atoms): 3,006 s on 16 vCPUs (Intel Xeon).", "a search for a step's saddles with the learned potential PET-MAD (135 atoms): 1,414 s on 16 vCPUs (AMD EPYC).", "rev-vdW-DF2 search for a saddle and its ends in our DFT code, with the learned potential PET-MAD choosing the steps, 2 runs (135 atoms): 1,610 to 6,213 s each on 16 vCPUs (Intel Xeon).", "rev-vdW-DF2 relaxation of a slab in our DFT code (116 atoms): 125 s on 16 vCPUs (AMD EPYC).", "rev-vdW-DF2 single point on a slab in our DFT code, with a search for lower electronic states, 3 runs (116 to 135 atoms): 76 to 830 s each on 16 vCPUs (AMD EPYC, Intel Xeon).", "r²SCAN+rVV10 single point on a slab in our DFT code, with a search for lower electronic states, 2 runs (116 to 135 atoms): 216 to 307 s each on 16 vCPUs (AMD EPYC).", "optB88-vdW single point on a slab in our DFT code, with a search for lower electronic states, 2 runs (116 to 135 atoms): 67 to 251 s each on 16 vCPUs (AMD EPYC, Intel Xeon).", "RPBE single point on a slab in our DFT code, with a search for lower electronic states, 2 runs (116 to 135 atoms): 66 to 138 s each on 16 vCPUs (AMD EPYC, Intel Xeon).", "searches for saddles and their ends with a learned potential, and not DFT (135 atoms): 34 s on one shared H100.", "rev-vdW-DF2 force constants of an adsorbate by finite differences in our DFT code, 4 runs (135 atoms): 1,081 to 1,646 s each on 16 vCPUs (AMD EPYC, Intel Xeon)."]}